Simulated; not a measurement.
{"formula": "Ca4RhO6", "space_group": "R-3c", "property": "band gap", "method": {"name": "HSE06, without phonons or spin–orbit coupling", "program": "dft", "known_error": "In our one test on a magnet of a 4d or 5d metal HSE06's gap was about 2 eV wider than the measured one, and in 44 magnetic insulators of 3d metals it missed by 0.7 eV on average."}, "notes": ["An atomic sphere holds only a third to three quarters of a 4d or 5d ion's spin.", "Coordinates of k are in the reciprocal axes of the conventional cell.", "The remaining notes are on the crystal's structure and ground state.", "Without a U, r²SCAN can turn an insulating oxide or halide with moments into a metal.", "r²SCAN can give a metal moments that are too large, or that the real one lacks, and can choose the wrong order."], "caution": "Some of these results are doubtful; see the notes after them.", "structure": {"cell": {"a": 9.282, "c": 11.134}, "sites": [["Ca", "6a", 0, 0, 0.25], ["Ca", "18e", 0.364, 0, 0.25], ["Rh", "6b", 0, 0, 0], ["O", "36f", 0.0315, 0.1911, 0.3961]], "relaxed_in": "r²SCAN", "starting_structure": "a calculated one from the Alexandria database"}, "values": {"band_gap_eV": 1.46, "gap_type": "direct", "valence_top_at": "Γ", "conduction_bottom_at": "Γ", "least_direct_gap_eV": 1.46, "sizes_of_the_largest_moments_within_atomic_spheres_μB": {"Rh": 0.58}}, "ground_state": {"method": "r²SCAN", "program": "dft", "energy_above_hull_meV_per_atom": 15, "band_gap_eV": 0.0, "magnetic_order": "ferromagnetic", "kind_of_order_is_decided_in_this_method": false}, "notes_on_the_results": {"notes": ["Both edges belong to the minority spin.", "The conduction bands are as low at a point near k = (0, 0.33, 0.17), to within 0.01 eV.", "HSE06 can hold up moments and open a false gap in a compound of a 4d or 5d metal that is really a metal, as many ruthenates and molybdates are.", "The structure was relaxed as a metal's, since r²SCAN leaves it no gap.", "The remaining notes are on the crystal's structure and ground state.", "The magnetic order is undecided, since the lowest states are too close to rank with confidence.", "A distortion to a lower symmetry strains the crystal by up to 0.9% and shifts atoms by up to 0.03 Å, which is averaged out in the structure that is given.", "The ground state leaves out spin–orbit coupling, which is strong on Rh, and can change or remove the moments, and with them the order and any gap."]}, "run_times": {"this_property": ["HSE06 single point with band energies, 2 runs (22 atoms, 54 k-points, spin-polarised): 1.8 min (bands at 5 k-points) and 2.8 min (bands at 10 k-points) on 16 vCPUs (AMD EPYC)."]}}